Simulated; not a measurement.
{"formula": "CsLaP4O12", "space_group": "P2_1", "property": "a U for most anions' p and metals' d shells, and the gap", "method": {"name": "ACBN0, starting from the crystal as relaxed in r²SCAN", "program": "Octopus 16.4; Quantum ESPRESSO 7.5", "run_in": "PBEsol+U by ACBN0", "as_run": ["Octopus calculated a U, less its J, for each shell below, from its own orbitals and occupations by ACBN0, self-consistently in PBEsol, without spin or spin–orbit coupling and with no atom moved."], "in_general": "ACBN0 gives most anions' p shells and most metals' filled or filling d shells a U, from their Hartree–Fock energy, self-consistently in PBEsol without spin–orbit coupling. Its orbitals aren't orthogonalised, which can change gaps by 1 eV. A magnet starts from its ground state's order, and its orbitals' states aren't searched. On 67 crystals, four magnetic, our tests missed measured gaps by 0.5 eV on average, and by up to 2.4. Octopus calculates the U's and the bands, and Quantum ESPRESSO checks the gap with the same U's. Our own scripts read the gaps from them."}, "notes": ["Octopus calculated a U, less its J, for each shell below, from its own orbitals and occupations by ACBN0, self-consistently in PBEsol, without spin or spin–orbit coupling and with no atom moved.", "The band edges were sought on the k-mesh, and at the ground state's own edges and nearest valleys."], "structure": {"cell": {"a": 7.262, "b": 9.34, "c": 8.883, "beta": 99.41}, "sites": [["Cs", "2a", 0.173, 0.0025, 0.1777], ["La", "2a", 0.2968, 0.837, 0.6973], ["P", "2a", 0.1479, 0.4621, 0.5441], ["P", "2a", 0.1956, 0.41, 0.2278], ["P", "2a", 0.4158, 0.6111, 0.072], ["P", "2a", 0.4392, 0.2299, 0.6267], ["O", "2a", 0.0038, 0.8674, 0.8161], ["O", "2a", 0.0355, 0.8883, 0.4897], ["O", "2a", 0.1591, 0.5979, 0.6316], ["O", "2a", 0.2281, 0.4917, 0.3893], ["O", "2a", 0.2291, 0.5382, 0.1157], ["O", "2a", 0.2926, 0.3546, 0.6406], ["O", "2a", 0.3445, 0.2999, 0.2312], ["O", "2a", 0.3458, 0.0893, 0.5931], ["O", "2a", 0.3557, 0.6826, 0.924], ["O", "2a", 0.424, 0.783, 0.4676], ["O", "2a", 0.427, 0.0068, 0.9102], ["O", "2a", 0.4559, 0.7346, 0.1984]], "relaxed_in": "r²SCAN", "starting_structure": "a measured one from the Crystallography Open Database"}, "values": {"band_gap_by_ACBN0_in_eV": null, "mean_U_of_the_most_electronegative_anion's_p_shell_by_ACBN0_in_eV": null}, "notes_on_the_results": {"notes": ["Warning: ACBN0 is not settled, since Quantum ESPRESSO, with the same U's, gives a gap of 7.44 eV, which is 0.6 eV from Octopus's result. So the values below may be far off, and don't count as results.", "Hubbard U: O1 2p 6.74, O10 2p 6.73, O11 2p 6.83, O12 2p 6.87, O2 2p 6.84, O3 2p 6.76, O4 2p 6.94, O5 2p 6.75, O6 2p 6.67, O7 2p 6.73, O8 2p 6.87, O9 2p 6.68, P1 3p 0.80, P2 3p 0.86, P3 3p 0.83 and P4 3p 0.82 eV. No other shell gets one. A state counts towards a U by its share on that shell, so the U is smaller, often by half, where the shell's band mixes with another.", "Band gap: those U's give 6.81 eV. It is direct. In plain PBEsol, on the same structure, the gap is 4.72 eV."]}, "run_times": {"this_calculation": ["Octopus, PBEsol ACBN0 self-consistent DFT+U ground state with a second run without U (36 atoms, 2×2×2 k-mesh, 44×52×56 real-space grid): 2.0 h on 32 vCPUs (Intel Xeon)."]}}